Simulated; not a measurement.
{"formula": "Rb2ThSe3", "space_group": "C2/m", "property": "orbital make-up of the electronic states", "method": {"name": "r²SCAN+rVV10, with Löwdin's projections of the states", "program": "our DFT code", "known_error": "In our tests on 61 crystals, our DFT code and VASP agreed within 0.05 eV on a centre and 1 point on a share nine times in ten, but another choice of orbitals often changes a share by 10 to 60% of itself, and typically moves a centre by 0.1 eV, or by 0.3 for an early metal's d and 0.7 for a metal's p."}, "notes": ["Our DFT code projects the states on free atoms' orbitals, made orthogonal by Löwdin's method, and our own script averages over energy, so counts and shares are approximate.", "A shell's centre is the mean energy of the middle 80% of its filled states, over all its element's atoms, and its marks are the means around their 10% and 90% points. Its count includes its share of the bonds, so a formally empty shell has one too.", "Energies are from the valence-band top, and states are counted down to −12 eV, or −17 for Rb 4p, Th 6d and Se 4p. A shell may have gaps between its marks, so its centre is a mean and needn't be a level. Weight in a distant band can pull a mark far out, and the centre too.", "The shares of the highest filled and the lowest empty state are means over any states that are degenerate with them. Those within 0.3 eV can differ, since a flatter band nearby can outweigh that state.", "In reality the 5f states of Th are much changed by spin–orbit coupling and by correlation, which are left out, so their figures are only a rough guide.", "The rest of the states lies in shells that aren't named, such as most elements' outer s, or in no orbital, as between the atoms. Most metals' empty p shells aren't projected on, so their neighbours' counts and shares take in part of that weight.", "The d shell of Th is wide enough to take in part of the neighbours' states, so its weight in the filled states can be too high.", "The f shell of Th is empty in the free atom, so its count is mixed in from other states, and its weight in the filled states depends much on the projection.", "r²SCAN puts the empty f levels of Th too low, so their share of the lowest empty states can be too high.", "These states are calculated without spin–orbit coupling, which would split Rb 4p, Se 4p, Th 5f and Th 6d.", "The remaining notes are on the crystal's structure and ground state.", "The gap in r²SCAN+rVV10 is typically 20 to 30% too narrow, by our tests."], "values": {"filled_shells": {"Rb 4p": {"electrons_per_atom": 6.0, "centre_eV": -9.96, "lower_mark_eV": -10.4, "upper_mark_eV": -9.4}, "Th 6d": {"electrons_per_atom": 2.2, "centre_eV": null, "lower_mark_eV": null, "upper_mark_eV": -0.8}, "Th 5f": {"electrons_per_atom": 0.6, "centre_eV": -0.52, "lower_mark_eV": -3.3, "upper_mark_eV": -0.1}, "Se 4p": {"electrons_per_atom": 4.8, "centre_eV": -0.95, "lower_mark_eV": -2.0, "upper_mark_eV": -0.2}}, "shares_within_0.3_eV_of_the_valence_band_top_percent": {"Se 4p": 88, "Th 5f": 7, "Th 6d": 1, "the rest": 4}, "shares_within_0.3_eV_of_the_conduction_band_bottom_percent": {"Th 6d": 52, "Th 5f": 24, "Se 4p": 6, "the rest": 18}, "shares_of_the_highest_filled_state_percent": {"Se 4p": 93, "Th 5f": 4, "the rest": 3}, "shares_of_the_lowest_empty_state_percent": {"Th 6d": 57, "Th 5f": 12, "Se 4p": 5, "the rest": 27}}, "structure": {"cell": {"a": 7.781, "b": 13.438, "c": 8.299, "beta": 108.33}, "sites": [["Rb", "2a", 0, 0, 0], ["Rb", "2d", 0, 0.5, 0.5], ["Rb", "4g", 0, 0.3476, 0], ["Th", "4h", 0, 0.1681, 0.5], ["Se", "4i", 0.1949, 0, 0.7035], ["Se", "8j", 0.2411, 0.1879, 0.2908]], "relaxed_in": "r²SCAN+rVV10", "starting_structure": "a calculated one from the Alexandria database"}, "ground_state": {"method": "r²SCAN+rVV10", "program": "our DFT code", "energy_above_hull_meV_per_atom": 0, "magnetic_order": "none"}, "notes_on_the_results": {"notes": ["Part of Th 6d lies far down, among the s bands, which pull its lower mark down to −10.8 eV, and can pull its centre too, which comes out at −2.41 eV, so neither is given as a value.", "The highest energy at which Rb 4p holds most of the states is −9.35 eV, and the next band begins 6.90 eV above that."]}, "run_times": {"this_property": ["Our DFT code, r²SCAN+rVV10 single point with density of states (12 atoms, 4×4×4 k-mesh, 567-point k-mesh for the density of states): 82 s on 16 vCPUs (Intel Xeon)."]}}